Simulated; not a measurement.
{"material": "amorphous In₈₇Sn₁₃ oxide", "family": "amorphous oxide semiconductors", "design": {"base": "In", "second": "Sn", "second_percent": 13, "third": null, "third_percent": 0, "fourth": null, "fourth_percent": 0}, "nominal_atomic_percent": {"In": 33.92, "O": 61.01, "Sn": 5.07}, "method": "One cell of this glass, which learned potentials quenched from the melt and DFT then relaxed. One cell's values scatter about the glass's. Springs kept the hot anions from pairing. So fast a quench leaves more disorder than a real glass has, and the composition may really crystallise or unmix. VASP then calculated the cells in r²SCAN+rVV10 at one k-point, without spin. A cell counts as relaxed if no force is over 0.15 eV/Å. A learned potential proposes how the ions follow a strain or a field, and directions in which it slides are pinned. That can leave one cell's modulus a fifth too high. The moduli are Voigt's averages, an upper bound. Neighbours are counted within 1.32 times the cation's usual distance to its three nearest anions, and their means are over the cations. The mean bond length averages each kind of bond's median. The formation energy is from the elements' crystals and molecules, whose runs had their own cutoff and k-meshes, with no correction. The electrons' responses are plain r²SCAN's. ε∞ is from our DFT code, by perturbation theory on a 3×3×3 mesh, with the cells as VASP had relaxed them. The ions' part of κ is VASP's, with Born charges from a finite field at one k-point. The spectrum is VASP's, of independent electrons on a 3×3×3 mesh, with the empty bands raised by HSE06's shift. Tauc's line is fitted where α is 30,000 to 200,000 per cm, and no gap is given where it ends well below the cells' lowest transitions. The index is at 633 nm, from our DFT code's ε∞, with that spectrum's dispersion.", "check_against_measurements": {"summary": "Against measurements on dense films and bulk glasses of oxides and oxynitrides, this method's mean error, and its root-mean-square error in a change, were: density 1% low and 5% (45 cases); Young's modulus 18% low and 21% (29 cases); index 1% high and 3% (34 cases); dielectric constant κ 3% low and 37% (76 cases); Tauc gap 13% low and 23% (31 cases, and 1 with no value). Over amorphous materials of all sorts, they were 1% high and 2% for 50 bond lengths, and 1% high and 13% for 53 coordination numbers. No formation energy or thermal conductivity was compared. Those cases had ε∞ from VASP's finite field at one k-point, so the index and κ with our DFT code's ε∞ haven't been compared with measurements.", "properties": {"density": {"bar": "met", "least_change_taken_as_resolved": "12%"}, "Young's modulus": {"bar": "missed, with an error in a change of 21% (23% among films), against a bar of 11% and 64% for predicting no change", "least_change_taken_as_resolved": "26%"}, "refractive index": {"bar": "missed, with an error in a change of 4.1% among films, against a bar of 3.5% and 19% for predicting no change", "least_change_taken_as_resolved": "7%"}, "dielectric constant κ": {"bar": "missed, with an error in a change of 37% (45% among films), against a bar of 15% and 90% for predicting no change", "least_change_taken_as_resolved": "57%"}, "mean bond length": {"bar": "missed, with an error in a change of 2.7% among films, against a bar of 2% and 22% for predicting no change", "least_change_taken_as_resolved": "4%"}, "mean coordination number": {"bar": "missed, with an error in a change of 13% (15% among films), against a bar of 10% and 69% for predicting no change", "least_change_taken_as_resolved": "17%"}}}, "atoms_in_the_cell": {"In": 34, "O": 61, "Sn": 5}, "density_g_per_cm3": 6.844, "youngs_modulus_gpa": 116.181, "mean_coordination": 5.641, "mean_bond_length_angstrom": 2.152, "formation_energy_ev_per_atom": -1.785, "static_dielectric_constant": 15.395, "refractive_index": 2.206, "bulk_modulus_gpa": 104.089, "shear_modulus_gpa": 44.21, "electronic_dielectric_constant": 4.525, "hse06_gap_between_levels_at_gamma_ev": 1.79, "failures": [], "structure_from_the_learned_potential": {"cubic_cell_side_angstrom": 11.011, "positions_angstrom": {"In": [[8.867, 10.44, 9.038], [4.279, 9.159, 10.115], [3.084, 0.935, 5.042], [2.157, 6.604, 1.936], [8.301, 6.435, 9.245], [2.757, 3.286, 7.474], [6.68, 0.87, 3.953], [4.902, 6.83, 4.528], [10.15, 7.456, 3.213], [7.467, 4.721, 2.667], [6.746, 0.721, 0.347], [0.113, 2.27, 10.141], [3.587, 1.431, 10.417], [7.902, 5.609, 5.803], [0.91, 2.109, 2.523], [7.943, 8.375, 0.42], [0.079, 4.976, 8.105], [1.141, 10.34, 8.118], [5.786, 1.111, 7.987], [9.969, 4.804, 0.722], [7.383, 8.771, 3.999], [10.018, 3.311, 5.087], [2.032, 4.883, 4.735], [4.182, 9.72, 2.39], [6.384, 3.737, 10.783], [5.655, 5.011, 7.991], [1.871, 8.561, 4.807], [0.417, 7.469, 10.166], [9.366, 10.992, 2.289], [6.479, 8.667, 7.486], [10.284, 8.097, 6.516], [2.966, 7.139, 7.6], [8.507, 2.898, 8.216], [5.424, 3.21, 5.4]], "O": [[1.606, 3.547, 9.191], [5.483, 4.71, 1.564], [1.571, 0.711, 9.871], [3.781, 1.666, 8.279], [1.726, 6.222, 9.038], [8.355, 10.423, 0.167], [8.08, 3.979, 4.482], [7.373, 4.597, 9.123], [3.923, 7.614, 2.735], [0.518, 3.783, 3.792], [10.484, 1.197, 3.824], [5.806, 5.252, 5.521], [1.05, 5.539, 0.483], [1.08, 4.27, 6.478], [3.299, 3.056, 5.466], [10.814, 9.556, 9.798], [2.27, 9.091, 9.58], [0.264, 0.221, 1.481], [8.905, 7.334, 5.079], [7.173, 10.634, 7.634], [3.038, 6.86, 5.449], [9.392, 5.706, 2.533], [7.853, 8.543, 9.221], [1.418, 8.471, 6.916], [7.738, 1.213, 2.168], [3.187, 10.541, 0.761], [9.973, 4.085, 9.598], [1.018, 8.29, 1.112], [7.085, 6.606, 7.476], [10.849, 9.218, 4.68], [6.9, 6.591, 0.078], [6.42, 3.052, 7.205], [5.717, 2.792, 3.419], [3.566, 6.513, 0.265], [8.387, 10.623, 4.524], [10.066, 10.038, 7.229], [8.075, 3.856, 0.928], [5.467, 8.737, 0.757], [1.058, 6.856, 3.733], [3.246, 4.921, 3.043], [2.909, 1.757, 3.036], [1.304, 0.439, 6.265], [10.809, 2.896, 1.023], [2.791, 3.159, 0.623], [9.357, 1.79, 6.303], [4.577, 4.272, 9.762], [4.649, 8.119, 8.339], [6.524, 6.792, 3.037], [7.038, 1.96, 9.636], [9.747, 1.317, 8.976], [10.185, 6.897, 8.187], [5.153, 2.055, 0.772], [6.046, 10.138, 3.038], [8.819, 8.837, 2.362], [9.562, 6.865, 10.899], [9.336, 4.467, 6.859], [5.203, 0.0, 9.901], [3.042, 10.06, 4.118], [5.227, 1.005, 5.573], [3.713, 5.165, 7.418], [5.98, 8.38, 5.46]], "Sn": [[2.698, 4.839, 10.389], [1.263, 10.107, 0.208], [10.194, 0.142, 5.513], [4.126, 3.218, 2.209], [5.318, 6.745, 1.285]]}}, "structure_relaxed_by_dft": {"cubic_cell_side_angstrom": 10.992, "positions_angstrom": {"In": [[8.851, 10.424, 9.025], [4.279, 9.128, 10.101], [3.084, 0.933, 5.037], [2.153, 6.6, 1.934], [8.297, 6.411, 9.232], [2.739, 3.267, 7.45], [6.692, 0.887, 3.955], [4.886, 6.818, 4.516], [10.124, 7.441, 3.196], [7.434, 4.677, 2.674], [6.736, 0.718, 0.353], [0.113, 2.269, 10.128], [3.578, 1.427, 10.391], [7.892, 5.599, 5.784], [0.925, 2.106, 2.514], [7.923, 8.365, 0.421], [0.076, 4.967, 8.091], [1.134, 10.328, 8.104], [5.773, 1.1, 7.961], [9.943, 4.788, 0.74], [7.366, 8.76, 3.998], [10.011, 3.31, 5.071], [2.032, 4.886, 4.723], [4.18, 9.726, 2.39], [6.369, 3.735, 10.753], [5.641, 5.012, 7.963], [1.863, 8.548, 4.792], [0.404, 7.45, 10.147], [9.359, 10.98, 2.269], [6.478, 8.645, 7.477], [10.264, 8.085, 6.505], [2.955, 7.123, 7.587], [8.488, 2.887, 8.197], [5.409, 3.21, 5.391]], "O": [[1.601, 3.531, 9.174], [5.463, 4.705, 1.549], [1.569, 0.707, 9.857], [3.762, 1.648, 8.252], [1.722, 6.203, 9.024], [8.356, 10.415, 0.17], [8.057, 3.937, 4.488], [7.354, 4.586, 9.098], [3.911, 7.619, 2.727], [0.536, 3.776, 3.778], [10.472, 1.206, 3.82], [5.795, 5.248, 5.51], [1.046, 5.525, 0.491], [1.069, 4.263, 6.458], [3.288, 3.053, 5.442], [10.795, 9.536, 9.784], [2.271, 9.064, 9.554], [0.284, 0.21, 1.493], [8.879, 7.332, 5.068], [7.164, 10.609, 7.615], [3.027, 6.85, 5.441], [9.355, 5.681, 2.552], [7.844, 8.526, 9.212], [1.414, 8.46, 6.906], [7.733, 1.222, 2.166], [3.188, 10.518, 0.754], [9.948, 4.089, 9.59], [1.012, 8.276, 1.119], [7.082, 6.597, 7.457], [10.827, 9.208, 4.659], [6.88, 6.569, 0.061], [6.403, 3.044, 7.194], [5.72, 2.804, 3.407], [3.566, 6.517, 0.252], [8.368, 10.607, 4.532], [10.044, 10.02, 7.217], [8.053, 3.843, 0.924], [5.489, 8.736, 0.762], [1.045, 6.836, 3.732], [3.26, 4.925, 3.04], [2.925, 1.742, 3.026], [1.306, 0.449, 6.257], [10.777, 2.879, 1.031], [2.772, 3.156, 0.628], [9.35, 1.797, 6.304], [4.556, 4.262, 9.735], [4.65, 8.078, 8.329], [6.511, 6.781, 3.037], [7.027, 1.945, 9.615], [9.735, 1.314, 8.963], [10.172, 6.893, 8.18], [5.137, 2.045, 0.769], [6.039, 10.141, 3.042], [8.795, 8.827, 2.356], [9.54, 6.853, 10.904], [9.322, 4.471, 6.846], [5.196, 10.981, 9.871], [3.034, 10.049, 4.117], [5.222, 1.002, 5.568], [3.694, 5.148, 7.394], [5.954, 8.365, 5.457]], "Sn": [[2.689, 4.832, 10.371], [1.267, 10.085, 0.205], [10.172, 0.146, 5.503], [4.121, 3.214, 2.202], [5.315, 6.74, 1.285]]}}, "run_times": ["r²SCAN response to a field in our DFT code, 4 runs (100 atoms): 28 to 30 s each on one H100."]}